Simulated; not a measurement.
{"fragment": "Si", "formula": "Si", "face": "Ir(211)", "about": "Part of a network of reactions for the thermal atomic layer deposition of Ir on itself. The slab was cut from the crystal at rev-vdW-DF2's lattice (a = 3.859 Å), and is 8.5 Å thick, with its lowest 50% of atoms held. It has (111) terraces three atoms wide, between (100) steps. In rev-vdW-DF2's tests of this slab with Cl, CO and an adatom, a finer k-mesh than the energies' moved an energy of adsorption by up to 0.008 eV (0.4%), a wider cell (where the site was the same) by 0.009 eV (0.5%), and more held layers by 0.02 eV (1.2%), where the percentages are of those energies' mean size.", "method": "Plane-wave PAW DFT. rev-vdW-DF2 made the structures and vibrations, from starts that learned potentials proposed, and r²SCAN+rVV10, optB88-vdW and RPBE are single points on those structures. optB88-vdW is close kin to rev-vdW-DF2, so their agreement shows little, and RPBE has no dispersion, so it binds large fragments too weakly. A star marks what is adsorbed. Each fragment is alone in its cell on a clean face, where a film that grows is crowded and rough. Energies are electronic, with no zero-point energy unless they say so. The slab is Ir72, with its lowest 36 atoms held, in a cell of 1.09 nm² by 22.5 Å, with a dipole correction. Its k-mesh is 2×2 shifted for structures and 3×3 shifted for energies, which are extrapolated from a Gaussian smearing of 0.2 eV. Each energy had a search for lower electronic states. rev-vdW-DF2's also tested for a magnet, and the other methods have spin only where it found one. Free molecules and solids were relaxed in rev-vdW-DF2 too, in cells and meshes of their own, and each method has one cutoff for them and the slab. Atoms count as bonded within 1.22 times the sum of their covalent radii plus 0.1 Å, and hollows of different stacking aren't told apart. Wavenumbers are with the slab held still, so by the reduced mass the stretch of a bond to one of its atoms is too low, by up to about half where that atom is much the lighter.", "search": "The learned potential PET-MAD relaxed 32 starts, which were made by docking it at random sites. Another learned potential relaxed 48 more starts. DFT relaxed 2 of the proposed structures.", "known_errors": ["Against 9 binding energies of H, O and small molecules on Ru, Rh and Ir, derived from measurements, the mean absolute error was 0.33 eV (29% of the mean size) in rev-vdW-DF2, 0.49 (43%) in r²SCAN+rVV10, 0.33 (29%) in optB88-vdW and 0.29 (25%) in RPBE. In rev-vdW-DF2, all of them were too strong. RPBE's error is mostly that of NH₃ and two alkanes, which it binds too weakly or not at all. In rev-vdW-DF2, 7 differences between them of over 0.2 eV (0.61 on average) were 25% off, and 100% had the right sign. So rev-vdW-DF2 missed our pass mark (0.2 eV and 25%, with differences under 50% off and 85% right in sign). Trends between faces are barely tested. No measured case had a halogen, a precursor or a large ligand, or was on Mo or a compound.", "No measured case had B, Si, P, a bare cluster or a C–C scission, and the error in an energy of formation grows with each atom.", "A random 75 early fragments were searched again, about three times as hard and from another seed. In rev-vdW-DF2 that found a state over 0.1 eV lower (3% of a mean formation energy) in 6 of them, by at most 0.8 eV. The larger ones among them had had about 50 to 65 starts on PET-MAD, where later ones have 112."], "formation_energy_eV": {"reaction": "SiH4(g) → Si* + 2 H2(g)", "rev-vdW-DF2": -2.46, "r²SCAN+rVV10": -2.67, "optB88-vdW": -2.25, "RPBE": -2.07, "range": "0.60 eV, 25% of their mean size (0.42 eV without RPBE)", "signs": "agree"}, "in_rev-vdW-DF2": {"bonded": "Si to 5 Ir", "bonds_to_the_slab_Å": {"Si1–Ir(s)": [2.42, 2.42, 2.49, 2.49, 2.74]}, "bader_charge_e": 0.81, "work_function_eV": {"clean": 5.53, "with_it": 5.48}, "d_band_centre_of_the_bonded_atoms_when_clean_eV": -2.1, "largest_move_of_a_slab_atom_Å": 0.11, "wavenumbers_cm-1": "206 247 293", "poses_and_their_eV_above_it_on_the_structures_mesh": [["Si to 5 Ir", 0.0], ["Si to 4 Ir", 0.92]], "structure_Å": "Si1 0.00 0.00 0.56; Ir(s) 1.28 -0.66 -1.39; Ir(s) -0.91 1.12 -1.39; Ir(s) 1.56 1.91 -0.62; Ir(s) -2.34 -0.68 0.03; Ir(s) -0.20 -2.43 0.03"}, "run_times": ["a search for a fragment's poses with the learned potential PET-MAD (73 atoms): 54 s on 16 vCPUs (AMD EPYC).", "relaxations with a learned potential, and not DFT (73 atoms): 4 s on one shared H100.", "rev-vdW-DF2 relaxation of a slab, 3 runs (72 to 73 atoms): 37 to 224 s each on 16 vCPUs (AMD EPYC, Intel Xeon).", "rev-vdW-DF2 single point on a slab, with a search for lower electronic states, 3 runs (72 to 73 atoms): 26 to 293 s each on 16 vCPUs (AMD EPYC).", "r²SCAN+rVV10 single point on a slab, with a search for lower electronic states, 2 runs (72 to 73 atoms): 165 to 339 s each on 16 vCPUs (AMD EPYC, Intel Xeon).", "optB88-vdW single point on a slab, with a search for lower electronic states, 2 runs (72 to 73 atoms): 40 to 59 s each on 16 vCPUs (AMD EPYC).", "RPBE single point on a slab, with a search for lower electronic states, 2 runs (72 to 73 atoms): 47 to 57 s each on 16 vCPUs (AMD EPYC).", "rev-vdW-DF2 force constants of an adsorbate by finite differences in the DFT code (73 atoms): 130 s on 16 vCPUs (Intel Xeon)."]}